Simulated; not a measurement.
{"formula": "NiH6I2", "space_group": "C2/m", "property": "electric field gradients and quadrupole couplings", "method": {"name": "r²SCAN+rVV10", "program": "our DFT code", "known_error": "In our tests on 74 crystals, 83 quadrupole couplings of various elements lay typically 10% from the measured ones, and within 25% four times in five, though small ones can be far off."}, "notes": ["The gradients are for atoms at rest. Vzz is the tensor's principal value of largest size. A coupling is the size of eQVzz/h, for the isotope's tabulated quadrupole moment Q (Stone, IAEA, INDC(NDS)-0833, 2021). A site's number counts its element's sites in the structure's order.", "Spin–orbit coupling is left out, which can move the gradients at and beside I. In our tests it moved some heavy elements' by next to nothing, and Bi's in Bi₂Se₃ by over half.", "The gradient at Ni is less sure than the known error says. In our repeats of gradients over 0.3 × 10²¹ V/m² that passed our other checks, our DFT code's and VASP's sizes differed by over a quarter at 17 of 48 sites of Ni and 12 of 44 of Ir, against 4% of all others.", "Our tests had no ²H."], "caution": "The crystal's structure or ground state is in some doubt; see the notes after the results.", "values": {"sites": {"Ni": {"Vzz_1e21_V_per_m2": -22.3, "asymmetry": 0.0, "isotope": "61Ni", "quadrupole_coupling_size_MHz": 87.3, "highest_NQR_line_MHz": 43.6}, "H1": {"Vzz_1e21_V_per_m2": 3.12, "asymmetry": 0.0, "isotope": "2H", "quadrupole_coupling_size_MHz": 0.216, "highest_NQR_line_MHz": 0.162}, "H2": {"Vzz_1e21_V_per_m2": 3.23, "asymmetry": 0.0, "isotope": "2H", "quadrupole_coupling_size_MHz": 0.223, "highest_NQR_line_MHz": 0.168}, "I": {"Vzz_1e21_V_per_m2": -51.0, "asymmetry": 0.16, "Vzz_axis": "along a", "isotope": "127I", "quadrupole_coupling_size_MHz": 849, "highest_NQR_line_MHz": 254}}}, "structure": {"cell": {"a": 5.858, "b": 15.369, "c": 3.647, "beta": 90.78}, "sites": [["Ni", "2a", 0, 0, 0], ["H", "4i", 0.4358, 0, 1.0017], ["H", "8j", 0.0351, 0.3097, 0.086], ["I", "4h", 0, 0.1102, 0.5]], "relaxed_in": "r²SCAN+rVV10", "starting_structure": "a calculated one from the Alexandria database"}, "ground_state": {"method": "r²SCAN+rVV10", "program": "our DFT code", "energy_above_hull_meV_per_atom": 96, "magnetic_order": "none"}, "notes_on_the_results": {"notes": ["By Löwdin's projections, I's p orbital along the axis of Vzz holds 1.97 electrons, and the two across it 1.61 each on average. These counts move charge from anions to cations, so they compare only between sites with like neighbours, and to about 0.03 electron. In our tests such counts followed large changes of a gradient, but not always those of about 10%.", "The remaining notes are on the crystal's structure and ground state.", "At its size, the gap in r²SCAN+rVV10 is typically 20 to 40% too narrow, by our tests, and can be under half the real one."]}, "run_times": {"this_property": ["Our DFT code, r²SCAN+rVV10 single point with electric field gradients (9 atoms, 240 k-points): 24 s on 4 vCPUs (Intel Xeon).", "Our DFT code, r²SCAN+rVV10 single point (9 atoms, 240 k-points): 17 s on 4 vCPUs (Intel Xeon).", "Together these used 2.7 vCPU-minutes."]}}